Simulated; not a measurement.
{"formula": "Ca2TmTaO6", "space_group": "P2_1/c", "property": "band gap", "method": {"name": "HSE06, without phonons or spin–orbit coupling, but for the values that name the coupling", "program": "our DFT code"}, "notes": ["Real 4f levels can lie within the gap, and absorb light below it.", "The remaining notes are on the crystal's structure and ground state.", "Tm is calculated as trivalent, with its 4f electrons held in the core, so their moment and levels are left out. Its PAW file is pslibrary's, regenerated with an added f projector that was set by agreement with VASP.", "Tm's empty 4f level may really lie below the conduction band, and narrow the gap.", "The ground state's values with spin–orbit coupling are our DFT code's without it, plus the changes that VASP finds in r²SCAN, since our DFT code can't add it with our PAW files that hold 4f electrons in the core."], "caution": "The crystal's structure or ground state is in some doubt; see the notes after the results.", "structure": {"cell": {"a": 5.558, "b": 5.771, "c": 9.733, "beta": 124.77}, "sites": [["Ca", "4e", 0.2618, 0.0532, 0.7474], ["Tm", "2a", 0, 0, 0], ["Ta", "2d", 0.5, 0, 0.5], ["O", "4e", 0.1552, 0.0438, 0.264], ["O", "4e", 0.2637, 0.6872, 0.0535], ["O", "4e", 0.3795, 0.2136, 0.0621]], "relaxed_in": "r²SCAN", "starting_structure": "a calculated one from the Alexandria database"}, "values": {"band_gap_eV": 5.75, "gap_type": "direct", "valence_top_at": "Γ", "conduction_bottom_at": "Γ", "least_direct_gap_eV": 5.75, "band_gap_with_spin_orbit_eV": 5.65, "least_direct_gap_with_spin_orbit_eV": 5.65}, "ground_state": {"method": "r²SCAN", "program": "our DFT code", "energy_above_hull_meV_per_atom": 0, "band_gap_eV": 4.68, "band_gap_with_spin_orbit_eV": 4.58, "magnetic_order_without_4f_moments": "none"}, "notes_on_the_results": {"notes": ["The gap with spin–orbit coupling is HSE06's, less the 0.10 eV that the coupling takes from the gap in VASP's r²SCAN on this structure. That is only an estimate, and may be too wide, since VASP's band edges weren't searched for. The least direct gap with it is estimated in the same way. The coupling can't be added in our DFT code, since our PAW files with 4f electrons in the core are only scalar-relativistic.", "The remaining notes are on the crystal's structure and ground state.", "Learned potentials relaxed some other structures of this formula and put them higher, and DFT didn't calculate them, so one may still be lower.", "The ground state's band edges weren't searched for again with spin–orbit coupling, so its gap with that may be too wide."], "on_the_method": {"known_error": "In our tests on 35 oxides of early transition metals to which it gave over 4 eV, HSE06's gap was always wider than the measured one, mostly an edge of absorption, by 1.0 eV on average."}}, "run_times": {"this_property": ["Our DFT code, HSE06 single point with band energies (20 atoms, 24 k-points, bands at 7 k-points): 2.1 min on 16 vCPUs (Intel Xeon)."]}}